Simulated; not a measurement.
{"material": "amorphous SiO₂/largely crystalline HfO₂ with an oxide layer of 75% Ca and 25% Na", "family": "dipole layers between amorphous silica and largely crystalline hafnia", "design": {"dopant": "Ca", "codopant": "Na", "share": 25}, "added_cations_1e14_per_cm2": {"Ca": 5.44, "Na": 1.81}, "method": "Learned potentials made this structure. NEP89 quenched the two films, and PET-MAD relaxed them, and then, with every mass set to 25 u, melted the middle of the stack at 5000 K, held it at 3200 K for 4.5 ps, cooled it to 1400 K in 9 ps and then to 100 K, and relaxed it. r²SCAN at 500 eV (PAW, Γ point, dipole correction) then relaxed it for up to 12 steps, towards 0.12 eV/Å. Atoms tagged 0 stayed where the potentials put them, and those tagged 2 moved as one body. The undoped stacks' and crystalline oxides' values were calculated beforehand in the DFT code, with the same PAW files. A threshold shift is the vacuum step of a blank, which is the same stack with a layer of HfO₂, less this stack's.", "check_against_measurements": "This method missed its check: for six elements, differences between mean shifts were 0.32 V off, where 0.25 was allowed and predicting no change gives 0.44. That supports a large change's direction, and not its size. The other quantities are unchecked. No measured shift was compared for Ca. No measured shift was compared for Na.", "limits": "There is no silicon channel, gate metal or fixed charge, and the layer was put at the interface by hand. The potentials have no explicit long-range electrostatics. PET-MAD's energies favour large dipoles more than r²SCAN's do, so it probably exaggerates differences between layers. The slab's free faces can set its gap. The melt's height is fixed by an assumed volume for each oxide, which the added thickness mostly repeats.", "note": "This is one small glass. Its step scatters from glass to glass by 0.6 to 1.2 V, depending on the layer, so only the mean of many is a prediction. A state's shares are as the DFT code divides it among the atoms, and another division would give other shares.", "zero_of_the_shifts": "The blank only adds HfO₂ to HfO₂, which should shift nothing, yet its vacuum step lies 0.26 ± 0.05 V from that of the stack with no layer, for an unknown cause. So the zero of these shifts is unsure by about that much, and those from the blank were mostly more negative than the measured ones.", "threshold_shift_of_all_cells_V": {"mean": -1.138, "standard_error": 0.086, "cells": 128, "mean_from_the_stack_with_no_layer": -0.874}, "r2SCAN": {"vacuum_step_hafnia_less_silica_eV": -0.934, "slab_gap_eV": 4.05, "highest_filled_state_shares": {"O": 0.95, "Si": 0.01, "Hf": 0.04, "Ca": 0.01, "Na": 0.0}, "lowest_empty_state_shares": {"O": 0.41, "Si": 0.0, "Hf": 0.59, "Ca": 0.0, "Na": 0.0}, "threshold_shift_V": -0.082, "largest_force_left_eV_per_angstrom": 0.057, "dopants": {"Ca": {"effective_coordination_number": 4.96, "oxygen_bond_angstrom": 2.346, "share_of_its_oxygens_on_Si": 0.68, "share_of_its_oxygens_on_Hf": 0.41}, "Na": {"effective_coordination_number": 4.35, "oxygen_bond_angstrom": 2.349, "share_of_its_oxygens_on_Si": 0.55, "share_of_its_oxygens_on_Hf": 0.55}}, "Si_O_Si_bridges": 43, "oxygens_on_one_Si": 11, "O_O_bonds": 0}, "structure_from_the_learned_potentials": {"cell_angstrom": [10.5, 10.5, 29.0], "elements": "O Si O O O Si Si Si Si O O Si O O O O Si O O O O O O Si O Si O O O O O Si O O O O Si O O Si O O Si O Si Si O O O Si Si Si Si O Si Si O Si O O O Si Si O O O O O O O O O O Hf O O O Hf Hf Hf O O O Hf O O O O Hf Hf Hf Hf O Hf Hf O O O O O Hf Hf O O O Hf Hf Hf O O O O O O O Hf O O O O O O O Hf O O Hf Hf Hf O O Hf O O O O Hf O O O O O O Hf Ca Ca O O Ca Na Ca Ca O O O Na O Ca O", "tags": "100111011111110000011000110101110111101010111000010100011101000001110001222211122121211111112122112221212221222211121112211212122111221122112212111111111111111", "positions_angstrom": [[5.578, 9.36, 9.799], [4.524, 10.298, 6.099], [1.972, 4.996, 6.645], [3.304, 0.109, 9.949], [1.78, 5.192, 10.746], [3.306, 1.281, 11.091], [3.104, 3.962, 7.215], [0.317, 4.894, 14.601], [6.861, 9.799, 10.725], [0.976, 8.757, 10.388], [7.205, 6.503, 13.068], [9.772, 10.243, 13.792], [0.267, 9.155, 12.904], [6.95, 3.648, 10.967], [4.598, 0.019, 7.737], [3.506, 0.895, 5.436], [0.924, 6.164, 7.11], [7.426, 4.479, 6.492], [9.435, 8.549, 8.809], [0.688, 5.624, 13.069], [6.444, 0.306, 11.938], [1.912, 10.171, 7.04], [0.801, 6.593, 8.679], [9.848, 1.529, 6.443], [1.313, 5.584, 15.651], [6.627, 7.009, 11.651], [3.828, 8.836, 5.875], [3.864, 0.801, 12.577], [4.62, 3.964, 6.548], [4.332, 4.604, 11.03], [9.975, 3.92, 11.44], [0.049, 7.643, 9.676], [3.237, 8.404, 8.393], [1.682, 0.518, 11.65], [5.022, 7.266, 11.759], [2.783, 8.6, 12.284], [1.468, 9.422, 11.803], [7.57, 10.186, 7.692], [5.447, 3.593, 13.098], [2.565, 8.672, 6.919], [0.238, 0.447, 14.902], [9.697, 3.078, 6.85], [5.293, 0.305, 13.132], [7.425, 8.426, 11.375], [4.124, 7.962, 12.942], [2.15, 1.126, 6.318], [9.974, 0.565, 7.756], [9.91, 5.659, 6.726], [6.497, 2.114, 7.079], [2.97, 4.226, 10.252], [7.138, 0.727, 6.508], [5.368, 3.422, 11.519], [8.919, 4.444, 7.198], [8.658, 4.427, 8.816], [4.135, 9.626, 9.022], [7.269, 4.656, 9.709], [4.806, 2.097, 10.755], [0.34, 5.243, 11.491], [6.092, 4.233, 8.694], [8.733, 9.164, 14.486], [2.488, 2.455, 7.214], [8.942, 10.105, 8.574], [6.124, 3.7, 7.151], [1.508, 7.546, 6.436], [8.492, 1.073, 5.664], [7.061, 6.125, 10.338], [8.198, 0.026, 10.011], [10.06, 6.637, 10.914], [3.309, 4.565, 8.68], [6.03, 0.002, 5.563], [0.724, 1.404, 5.586], [2.435, 2.713, 10.747], [3.817, 2.722, 21.746], [5.567, 3.838, 22.028], [0.32, 5.248, 21.546], [5.56, 5.209, 23.497], [3.241, 2.491, 15.353], [7.18, 2.355, 18.933], [5.875, 9.47, 18.268], [7.32, 1.255, 23.137], [7.318, 10.499, 21.555], [1.947, 0.909, 19.634], [2.066, 10.459, 23.509], [5.322, 4.474, 17.491], [7.315, 7.972, 21.738], [5.467, 8.448, 20.001], [2.108, 8.736, 19.981], [9.648, 9.379, 19.731], [2.325, 9.96, 18.16], [3.641, 2.058, 19.683], [0.336, 7.662, 19.357], [2.114, 4.442, 18.053], [3.806, 5.249, 21.546], [7.24, 6.408, 19.253], [9.071, 3.837, 22.031], [9.064, 5.212, 23.498], [3.713, 3.083, 17.947], [5.569, 9.847, 16.346], [9.073, 10.46, 23.507], [5.568, 10.46, 23.511], [5.565, 9.09, 22.038], [3.741, 7.229, 19.614], [3.814, 10.498, 21.554], [2.774, 0.246, 16.363], [0.32, 2.722, 21.748], [3.811, 6.5, 23.131], [2.068, 3.84, 22.034], [10.37, 0.81, 19.577], [0.319, 10.5, 21.55], [0.314, 7.974, 21.741], [5.571, 2.402, 23.557], [2.06, 7.653, 23.561], [9.074, 2.325, 19.622], [3.766, 8.348, 17.957], [5.143, 5.886, 19.104], [3.819, 1.253, 23.137], [5.828, 5.018, 15.708], [0.467, 0.535, 17.694], [6.999, 7.773, 17.791], [2.07, 2.402, 23.564], [5.565, 7.65, 23.559], [5.668, 1.101, 14.453], [0.952, 8.396, 17.601], [7.312, 6.503, 23.127], [7.238, 4.577, 18.443], [7.31, 5.248, 21.542], [4.667, 1.25, 16.217], [9.066, 9.09, 22.034], [0.32, 1.251, 23.138], [0.89, 3.178, 17.243], [9.19, 6.574, 19.403], [1.377, 1.81, 15.916], [7.322, 2.723, 21.744], [9.061, 7.652, 23.558], [4.301, 0.468, 18.486], [6.095, 2.496, 17.144], [2.063, 9.09, 22.034], [3.813, 7.973, 21.747], [5.545, 2.898, 19.962], [2.253, 3.596, 19.93], [2.064, 5.21, 23.508], [9.069, 2.403, 23.564], [7.176, 0.412, 18.635], [0.313, 6.504, 23.131], [0.546, 2.258, 12.478], [9.369, 7.243, 13.287], [0.649, 3.286, 14.469], [3.538, 5.393, 16.973], [7.275, 4.428, 14.178], [9.649, 9.539, 16.674], [3.845, 4.644, 14.549], [6.59, 8.244, 15.172], [3.852, 7.026, 14.206], [1.919, 6.253, 19.11], [5.115, 9.189, 13.496], [8.317, 1.964, 11.228], [9.296, 0.886, 12.799], [2.584, 7.317, 16.154], [9.271, 5.325, 14.7]]}, "structure_after_r2SCAN": {"cell_angstrom": [10.5, 10.5, 29.0], "elements": "O Si O O O Si Si Si Si O O Si O O O O Si O O O O O O Si O Si O O O O O Si O O O O Si O O Si O O Si O Si Si O O O Si Si Si Si O Si Si O Si O O O Si Si O O O O O O O O O O Hf O O O Hf Hf Hf O O O Hf O O O O Hf Hf Hf Hf O Hf Hf O O O O O Hf Hf O O O Hf Hf Hf O O O O O O O Hf O O O O O O O Hf O O Hf Hf Hf O O Hf O O O O Hf O O O O O O Hf Ca Ca O O Ca Na Ca Ca O O O Na O Ca O", "tags": "100111011111110000011000110101110111101010111000010100011101000001110001222211122121211111112122112221212221222211121112211212122111221122112212111111111111111", "positions_angstrom": [[5.588, 9.313, 9.76], [4.524, 10.298, 6.099], [1.972, 4.996, 6.645], [3.362, 0.161, 9.932], [1.794, 5.204, 10.732], [3.33, 1.305, 11.103], [3.104, 3.962, 7.215], [0.508, 4.946, 14.61], [6.879, 9.778, 10.654], [1.02, 8.81, 10.311], [7.385, 6.519, 12.993], [9.933, 10.243, 13.762], [0.398, 9.143, 12.854], [6.978, 3.663, 10.948], [4.598, 0.019, 7.737], [3.506, 0.895, 5.436], [0.924, 6.164, 7.11], [7.426, 4.479, 6.492], [9.435, 8.549, 8.809], [0.867, 5.731, 13.106], [6.453, 0.3, 11.833], [1.912, 10.171, 7.04], [0.801, 6.593, 8.679], [9.848, 1.529, 6.443], [1.511, 5.55, 15.726], [6.749, 7.02, 11.607], [3.828, 8.836, 5.875], [3.899, 0.793, 12.574], [4.62, 3.964, 6.548], [4.332, 4.63, 11.068], [9.974, 4.045, 11.594], [0.074, 7.669, 9.672], [3.237, 8.404, 8.393], [1.732, 0.545, 11.615], [5.146, 7.258, 11.731], [2.908, 8.629, 12.107], [1.553, 9.44, 11.726], [7.57, 10.186, 7.692], [5.594, 3.702, 13.093], [2.565, 8.672, 6.919], [0.492, 0.548, 14.706], [9.697, 3.078, 6.85], [5.357, 0.307, 13.063], [7.506, 8.442, 11.304], [4.212, 8.006, 12.844], [2.15, 1.126, 6.318], [9.974, 0.565, 7.756], [9.91, 5.659, 6.726], [6.497, 2.114, 7.079], [2.988, 4.242, 10.254], [7.138, 0.727, 6.508], [5.407, 3.474, 11.533], [8.919, 4.444, 7.198], [8.658, 4.427, 8.816], [4.135, 9.626, 9.022], [7.282, 4.657, 9.692], [4.831, 2.146, 10.802], [0.41, 5.318, 11.556], [6.092, 4.233, 8.694], [8.966, 9.17, 14.529], [2.488, 2.455, 7.214], [8.942, 10.105, 8.574], [6.124, 3.7, 7.151], [1.508, 7.546, 6.436], [8.492, 1.073, 5.664], [7.111, 6.139, 10.28], [8.208, 0.051, 9.986], [10.135, 6.703, 10.957], [3.309, 4.565, 8.68], [6.03, 0.002, 5.563], [0.724, 1.404, 5.586], [2.458, 2.732, 10.737], [4.285, 2.895, 21.462], [6.035, 4.012, 21.743], [0.788, 5.422, 21.261], [6.028, 5.383, 23.212], [3.49, 2.638, 15.178], [7.649, 2.613, 18.598], [6.333, 9.714, 18.015], [7.788, 1.429, 22.852], [7.786, 10.672, 21.271], [2.369, 1.066, 19.342], [2.534, 10.632, 23.224], [5.724, 4.68, 17.232], [7.782, 8.146, 21.454], [5.953, 8.558, 19.704], [2.558, 8.871, 19.72], [10.078, 9.537, 19.498], [2.7, 10.069, 17.915], [4.078, 2.218, 19.418], [0.755, 7.77, 19.148], [2.463, 4.542, 17.755], [4.273, 5.423, 21.261], [7.632, 6.637, 19.002], [9.539, 4.01, 21.746], [9.532, 5.385, 23.213], [4.129, 3.189, 17.658], [5.928, 9.99, 16.143], [9.54, 10.633, 23.223], [6.036, 10.633, 23.226], [6.033, 9.263, 21.753], [4.165, 7.386, 19.344], [4.282, 10.671, 21.269], [3.133, 0.362, 16.138], [0.788, 2.896, 21.464], [4.279, 6.674, 22.847], [2.536, 4.013, 21.75], [10.794, 0.997, 19.318], [0.787, 10.673, 21.265], [0.781, 8.147, 21.456], [6.039, 2.576, 23.272], [2.528, 7.826, 23.276], [9.511, 2.532, 19.37], [4.141, 8.466, 17.684], [5.557, 6.046, 18.813], [4.287, 1.426, 22.852], [6.232, 5.48, 15.544], [0.816, 0.595, 17.455], [7.436, 7.98, 17.511], [2.538, 2.575, 23.28], [6.033, 7.823, 23.274], [5.851, 1.204, 14.268], [1.298, 8.533, 17.4], [7.78, 6.676, 22.842], [7.662, 4.785, 18.188], [7.778, 5.422, 21.257], [4.96, 1.438, 16.051], [9.533, 9.264, 21.749], [0.787, 1.424, 22.853], [1.232, 3.169, 17.154], [9.582, 6.748, 19.159], [1.655, 1.862, 15.747], [7.789, 2.896, 21.459], [9.529, 7.825, 23.273], [4.728, 0.616, 18.241], [6.52, 2.757, 16.791], [2.531, 9.264, 21.75], [4.281, 8.146, 21.462], [6.002, 3.055, 19.646], [2.712, 3.76, 19.66], [2.532, 5.384, 23.223], [9.537, 2.576, 23.279], [7.666, 0.651, 18.264], [0.781, 6.677, 22.846], [0.524, 2.256, 12.447], [9.508, 7.291, 13.328], [0.838, 3.356, 14.391], [3.898, 5.486, 16.69], [7.519, 4.469, 14.088], [9.688, 9.592, 16.766], [4.039, 4.775, 14.394], [6.7, 8.036, 15.186], [3.873, 7.07, 14.082], [2.342, 6.392, 18.817], [5.188, 9.206, 13.451], [8.145, 1.864, 11.354], [9.339, 0.832, 12.768], [2.79, 7.379, 16.05], [9.468, 5.38, 14.736]]}, "run_times": ["melt and quench of 2 cells with the learned potential PET-MAD, 64 runs (159 atoms): 2,047 to 5,089 s each on 4 vCPUs (AMD EPYC, Intel Xeon).", "r²SCAN relaxation, 128 runs (159 atoms): 94 to 1,174 s each on 16 vCPUs (AMD EPYC, Intel Xeon).", "HSE06 single point, 4 runs (159 atoms): 416 to 817 s each on 16 vCPUs (AMD EPYC, Intel Xeon)."]}